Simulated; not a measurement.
{"material": "ZrO2 with Al on 12.5% of the cation sites and compensating vacancies on 3.12% of the O sites, with the dopants filling adjacent cation planes in turn, normal to the polar phase's c axis, stress-free", "wanted": "its permittivity, stiffness and piezoelectric constants", "series": ["ZrO2 with 4 Al on cation sites and 2 anion vacancies, in a cell of 32 formula units, stress-free: the dopants' arrangement changes", "ZrO2 with 2n Al on cation sites and n anion vacancies, in a cell of 32 formula units, with the dopants filling adjacent cation planes in turn, normal to the polar phase's c axis, stress-free: the number n changes", "ZrO2 with 4 X on cation sites and 2 anion vacancies, in a cell of 32 formula units, with the dopants filling adjacent cation planes in turn, normal to the polar phase's c axis, stress-free: the element X changes"], "method": "Plane-wave PAW DFT in our DFT code, at 0 K, in a neutral periodic cell of 32 formula units, Zr28Al4O62, with a smooth cutoff centred at 570 eV (510 in HSE06). Structures were searched with the learned potential PET-MAD, and relaxed on the forces of r²SCAN+rVV10. Vacancies and guest anions are on the lowest sites that a search of each stress-free phase found. The search for the tetragonal phase leans against forms in which Hf and Zr lose their eighth bond, so such a form can lie lower. The cell's edges are relaxed and its angles held, but for the monoclinic one. Values in r²SCAN, PBEsol, LDA and HSE06 are each relaxed again in that functional, on its own lattice. Gaps are between the last filled and the first empty level on four k-points that include Γ, after a search for lower electronic states. Optical permittivities and Born charges are by perturbation theory, on k-points that our DFT code refines. The ions' harmonic response, the stiffness and the Berry phases are by finite differences on the k-point (¼, ¼, ¼), and in HSE06 on those four points.", "definitions": "Permittivities are relative and at fixed strain, stiffnesses are at fixed field, and piezoelectric constants are the proper ones. All are those of one domain, with no part from moving walls, hopping defects or a change of phase. Axes 1, 2 and 3 are x, y and z, which lie along or near each cell's a, b and c. In the polar phase a is the long axis, and c points along the polarisation as counted from the fluorite structure. The tetragonal phase has a cell like the fluorite's, and its fourfold axis is that of its largest shift, which is usually a. d33f is along c, with the plane across it clamped. A mean is a third of the trace. The effective polar frequency is that at which one vibration with all the Born charges' strength would give the ions' part of the permittivity. The shifts are means along axis 3, for a field or a strain along it, and linearity is tested only there. Coordinations are Hoppe's effective ones.", "known_errors": ["Mean errors of r²SCAN+rVV10 against measurements at room temperature, with marks that were set beforehand: monoclinic and polar fluorites' static permittivity, 17% on 4 values (mark 25%); bulk yttria-stabilised zirconia's static permittivity, 21% on 4 values (mark 20%) and 44% on 1 change with doping, which misses; doped tetragonal and cubic films' static permittivity, 41% on 6 values (mark 25%), which misses; yttria-stabilised zirconia's optical permittivity, 9% on 1 value (mark 10%).", "For HfO2 and its alloys alone, the sizes were off by these amounts: static permittivity −31 to +145% (8 values).", "For ZrO2 and its alloys alone, the sizes were off by these amounts: static permittivity −11 to +27% (6 values); optical permittivity +9% (1 value).", "Laboratories differ by up to about half on these permittivities. Stiffnesses, piezoelectric constants, strained films and uncompensated vacancies weren't checked against measurements.", "Against denser k-meshes, in one or two doped cells, the semilocal permittivities, stiffnesses and e33 moved by 0.2% at most, and the shears' e by under 2%, but the one k-point splits tetragonal HfO2's two equal principal values by up to 6%.", "In 16 polar cells VASP, along our DFT code's patterns of shifts, differed on average by 2.9% in the ions' part of ε33, 3.7% in e33 and 0.6% in C33.", "In 3 doped hafnias, the standard deviation between two or three quasi-random arrangements was 0 to 2% in the monoclinic phase's mean static permittivity, 1 to 5% in the polar one's, 18 to 39% in the tetragonal one's and 7 to 43% in e33.", "In 5 doped zirconias, the standard deviation between two or three quasi-random arrangements was 0 to 1% in the monoclinic phase's mean static permittivity, 1 to 10% in the polar one's, 2 to 7% in the tetragonal one's and 3 to 32% in e33."], "doubts": ["Some of these results are doubtful; see the notes after them."], "phases": {"polar orthorhombic (Pca2₁)": {"mean_static_permittivity": {"r²SCAN+rVV10": 26.3, "r²SCAN": 26.9, "PBEsol": 27.4, "LDA": 26.4, "HSE06": 26.2}, "static_permittivity_11_22_33": {"r²SCAN+rVV10": [20.2, 27.8, 30.7], "r²SCAN": [20.5, 28.8, 31.3], "PBEsol": [21.7, 29.5, 31.1], "LDA": [20.6, 27.8, 30.8], "HSE06": [20.0, 27.6, 31.0]}, "mean_optical_permittivity": {"r²SCAN+rVV10": 4.79, "r²SCAN": 4.76, "PBEsol": 5.22, "LDA": 5.21, "HSE06": 4.44}, "e33_C_per_m2": {"r²SCAN+rVV10": -1.08, "r²SCAN": -0.94, "PBEsol": -1.15, "LDA": -1.23, "HSE06": -1.11}, "e31_C_per_m2": {"r²SCAN+rVV10": -1.39, "r²SCAN": -1.69, "PBEsol": -1.48, "LDA": -0.83, "HSE06": -2.15}, "e32_C_per_m2": {"r²SCAN+rVV10": -1.54, "r²SCAN": -1.51, "PBEsol": -1.51, "LDA": -1.51, "HSE06": -1.67}, "e15_C_per_m2": {"r²SCAN+rVV10": -0.14, "r²SCAN": -0.16, "PBEsol": -0.2, "LDA": -0.06, "HSE06": -0.18}, "e24_C_per_m2": {"r²SCAN+rVV10": 0.97, "r²SCAN": 0.96, "PBEsol": 0.98, "LDA": 1.07, "HSE06": 0.85}, "d33_pm_per_V": {"r²SCAN+rVV10": -1.5, "r²SCAN": -1.3, "PBEsol": -1.8, "LDA": -2.3, "HSE06": -11.0}, "d31_pm_per_V": {"r²SCAN+rVV10": -3.2, "r²SCAN": -6.6, "PBEsol": -3.8, "LDA": 0.3, "HSE06": -42.7}, "d32_pm_per_V": {"r²SCAN+rVV10": -2.9, "r²SCAN": -2.8, "PBEsol": -2.6, "LDA": -3.4, "HSE06": -11.2}, "d15_pm_per_V": {"r²SCAN+rVV10": -3.9, "r²SCAN": -7.2, "PBEsol": -6.7, "LDA": -1.3, "HSE06": -64.9}, "d24_pm_per_V": {"r²SCAN+rVV10": 17.1, "r²SCAN": 16.9, "PBEsol": 20.3, "LDA": 20.5, "HSE06": 16.1}, "d33f_pm_per_V": {"r²SCAN+rVV10": -2.93, "r²SCAN": -3.23, "PBEsol": -3.12, "LDA": -3.22, "HSE06": -14.96}, "C11_C22_C33_GPa": {"r²SCAN+rVV10": [283, 370, 375], "r²SCAN": [257, 364, 369], "PBEsol": [272, 354, 355], "LDA": [320, 379, 384], "HSE06": [238, 366, 371]}, "C23_C13_C12_GPa": {"r²SCAN+rVV10": [127, 85, 118], "r²SCAN": [124, 74, 106], "PBEsol": [121, 80, 113], "LDA": [133, 107, 136], "HSE06": [119, 60, 94]}, "C44_C55_C66_GPa": {"r²SCAN+rVV10": [61, 35, 91], "r²SCAN": [63, 23, 84], "PBEsol": [54, 32, 86], "LDA": [57, 43, 97], "HSE06": [66, 5, 83]}, "Hill_bulk_and_shear_moduli_GPa": {"r²SCAN+rVV10": [184, 75], "r²SCAN": [172, 67], "PBEsol": [173, 69], "LDA": [202, 79], "HSE06": [140, 45]}, "gap_eV": {"r²SCAN+rVV10": 4.13, "r²SCAN": 4.14, "PBEsol": 3.69, "LDA": 3.71, "HSE06": 5.32}, "lattice_constants_A": {"r²SCAN+rVV10": [5.251, 5.036, 5.047], "r²SCAN": [5.275, 5.045, 5.059], "PBEsol": [5.235, 5.026, 5.038], "LDA": [5.181, 4.993, 4.998], "HSE06": [5.264, 5.029, 5.047]}, "what_explains_them_in_r²SCAN+rVV10": {"volume_per_cation_site_A3": 33.36, "density_g_per_cm3": 5.684, "by_element": {"Al": {"coordination": 4.5, "bond_A": 1.844, "bader_charge_e": 2.58, "mean_born_charge_e": 3.25, "shift_against_O_pm_per_MV_per_cm": 0.82, "shift_against_O_pm_per_percent_of_strain": -1.31}, "Zr": {"coordination": 6.4, "bond_A": 2.134, "bader_charge_e": 2.69, "mean_born_charge_e": 5.28, "shift_against_O_pm_per_MV_per_cm": 1.2, "shift_against_O_pm_per_percent_of_strain": -0.77}, "O": {"coordination": 3.1, "bond_A": 2.085, "bader_charge_e": -1.38, "mean_born_charge_e": -2.59}}, "largest_shear_stress_that_the_held_shape_leaves_GPa": 1.7, "anions'_mean_polar_shift_A": 0.2, "vacancies'_and_guest_anions'_sites": [{"what": "anion vacancy", "bonded_sites": ["Al", "Al", "Zr"], "nearest_dopant_A": 2.0, "nearest_vacancy_A": 5.1}, {"what": "anion vacancy", "bonded_sites": ["Al", "Al", "Zr"], "nearest_dopant_A": 2.0, "nearest_vacancy_A": 5.1}], "effective_polar_frequency_per_cm": 288, "ions'_part_of_the_permittivity_33": {"linear": 26.0, "between fields of ±1 MV/cm": 26.3}, "with_the_ions_clamped": {"e33_C_per_m2": 0.5, "C33_GPa": 432}, "ions'_part_of_e33_C_per_m2": {"linear": -1.58, "between strains of ±0.5%": -1.58}}}, "tetragonal (P4₂/nmc)": {"mean_static_permittivity": {"r²SCAN+rVV10": 57.5, "r²SCAN": 33.2, "PBEsol": 40.6, "LDA": 44.0, "HSE06": 28.6}, "static_permittivity's_principal_values": {"r²SCAN+rVV10": [19.7, 51.3, 101.6], "r²SCAN": [18.4, 32.9, 48.4], "PBEsol": [20.4, 49.4, 52.1], "LDA": [21.7, 45.5, 64.9], "HSE06": [18.1, 27.8, 39.8]}, "mean_optical_permittivity": {"r²SCAN+rVV10": 4.82, "r²SCAN": 4.73, "PBEsol": 5.23, "LDA": 5.26, "HSE06": 4.41}, "gap_eV": {"r²SCAN+rVV10": 4.43, "r²SCAN": 4.46, "PBEsol": 3.92, "LDA": 3.9, "HSE06": 5.65}, "lattice_constants_A": {"r²SCAN+rVV10": [5.183, 5.064, 5.035], "r²SCAN": [5.236, 5.087, 5.056], "PBEsol": [5.161, 5.054, 5.025], "LDA": [5.092, 5.021, 4.988], "HSE06": [5.223, 5.078, 5.046]}, "share_of_Hf_and_Zr_with_eight_bonds_of_those_that_vacancies_allow": {"r²SCAN+rVV10": 1.0, "r²SCAN": 0.62, "PBEsol": 0.9, "LDA": 1.0, "HSE06": 0.57}, "no_value": {"r²SCAN+rVV10": "It's unstable against some strain, so nothing that rests on its stiffness is given."}, "what_explains_them_in_r²SCAN+rVV10": {"volume_per_cation_site_A3": 33.04, "density_g_per_cm3": 5.739, "by_element": {"Al": {"coordination": 4.1, "bond_A": 1.807, "bader_charge_e": 2.58, "mean_born_charge_e": 3.15, "shift_against_O_pm_per_MV_per_cm": 2.94}, "Zr": {"coordination": 6.6, "bond_A": 2.147, "bader_charge_e": 2.69, "mean_born_charge_e": 5.32, "shift_against_O_pm_per_MV_per_cm": 2.07}, "O": {"coordination": 3.0, "bond_A": 2.082, "bader_charge_e": -1.38, "mean_born_charge_e": -2.6}}, "largest_shear_stress_that_the_held_shape_leaves_GPa": 0.8, "anions'_mean_tetragonal_shift_along_a_b_c_A": [0.29, 0.09, 0.01], "vacancies'_and_guest_anions'_sites": [{"what": "anion vacancy", "bonded_sites": ["Al", "Al", "Zr", "Zr"], "nearest_dopant_A": 2.1, "nearest_vacancy_A": 3.6}, {"what": "anion vacancy", "bonded_sites": ["Al", "Al", "Zr", "Zr"], "nearest_dopant_A": 2.1, "nearest_vacancy_A": 3.6}], "effective_polar_frequency_per_cm": 184, "ions'_part_of_the_permittivity_33": {"linear": 59.5, "between fields of ±1 MV/cm": 51.2}}}, "monoclinic (P2₁/c)": {"mean_static_permittivity": {"r²SCAN+rVV10": 19.0, "r²SCAN": 19.3, "PBEsol": 19.6, "LDA": 18.6, "HSE06": 18.6}, "static_permittivity's_principal_values": {"r²SCAN+rVV10": [16.2, 18.8, 22.0], "r²SCAN": [16.5, 19.1, 22.3], "PBEsol": [16.8, 19.4, 22.6], "LDA": [16.0, 18.4, 21.4], "HSE06": [16.1, 18.5, 21.3]}, "mean_optical_permittivity": {"r²SCAN+rVV10": 4.61, "r²SCAN": 4.58, "PBEsol": 5.0, "LDA": 4.99, "HSE06": 4.29}, "Hill_bulk_and_shear_moduli_GPa": {"r²SCAN+rVV10": [190, 80]}, "gap_eV": {"r²SCAN+rVV10": 4.32, "r²SCAN": 4.34, "PBEsol": 3.77, "LDA": 3.74, "HSE06": 5.51}, "lattice_constants_A": {"r²SCAN+rVV10": [5.332, 5.141, 5.098], "r²SCAN": [5.349, 5.154, 5.111], "PBEsol": [5.315, 5.134, 5.104], "LDA": [5.267, 5.095, 5.065], "HSE06": [5.332, 5.145, 5.099]}, "what_explains_them_in_r²SCAN+rVV10": {"angles_deg": [90.0, 90.0, 99.5], "volume_per_cation_site_A3": 34.45, "density_g_per_cm3": 5.504, "by_element": {"Al": {"coordination": 4.8, "bond_A": 1.868, "bader_charge_e": 2.59, "mean_born_charge_e": 3.29, "shift_against_O_pm_per_MV_per_cm": 0.54}, "Zr": {"coordination": 6.4, "bond_A": 2.125, "bader_charge_e": 2.68, "mean_born_charge_e": 5.18, "shift_against_O_pm_per_MV_per_cm": 0.58}, "O": {"coordination": 3.1, "bond_A": 2.084, "bader_charge_e": -1.38, "mean_born_charge_e": -2.55}}, "largest_shear_stress_that_the_held_shape_leaves_GPa": 2.7, "vacancies'_and_guest_anions'_sites": [{"what": "anion vacancy", "bonded_sites": ["Al", "Zr", "Zr"], "nearest_dopant_A": 2.1, "nearest_vacancy_A": 5.1}, {"what": "anion vacancy", "bonded_sites": ["Al", "Al", "Zr"], "nearest_dopant_A": 2.1, "nearest_vacancy_A": 5.1}], "effective_polar_frequency_per_cm": 345, "ions'_part_of_the_permittivity_33": {"linear": 14.1, "between fields of ±1 MV/cm": 14.1}}}}, "changes": {"from": "ZrO2 with Al on 12.5% of the cation sites and compensating vacancies on 3.12% of the O sites, stress-free", "the tetragonal phase's mean static permittivity": {"r²SCAN+rVV10": 31.0, "r²SCAN": 5.4, "PBEsol": 12.5, "LDA": 18.0, "HSE06": 1.4, "methods_agree_on_the_sign": "yes", "note": "In at least one method the other case's tetragonal cell is far from its pure phase."}, "the monoclinic phase's mean static permittivity": {"r²SCAN+rVV10": -0.5, "r²SCAN": -1.2, "PBEsol": -0.5, "LDA": -0.3, "HSE06": -0.5, "methods_agree_on_the_sign": "yes"}}, "r²SCAN+rVV10_structure_of_the_polar_phase": {"cell_A": [[10.503, 0.0, 0.0], [0.0, 10.071, 0.0], [0.0, 0.0, 10.093]], "fractional_positions": {"Al": "0.9400 0.9717 0.9666; 0.5074 0.4994 0.9940; 0.1943 0.7780 0.9781; 0.2516 0.2518 0.9882", "Zr": "0.9894 0.9914 0.5022; 0.0053 0.7573 0.7497; 0.0311 0.7613 0.2471; 0.9978 0.4909 0.0015; 0.9900 0.4933 0.5037; 0.0154 0.2551 0.7553; 0.0200 0.2594 0.2596; 0.7507 0.0005 0.7390; 0.7758 0.9916 0.2472; 0.7346 0.7465 0.9981; 0.7376 0.7591 0.5009; 0.7645 0.4880 0.7537; 0.7743 0.4930 0.2531; 0.7449 0.2548 0.0060; 0.7322 0.2587 0.5002; 0.4845 0.9943 0.0002; 0.4852 0.9919 0.5076; 0.5027 0.7447 0.7551; 0.5231 0.7578 0.2530; 0.4842 0.4940 0.4995; 0.5100 0.2625 0.7613; 0.5151 0.2654 0.2407; 0.2555 0.9967 0.7662; 0.2755 0.9917 0.2507; 0.2391 0.7605 0.5106; 0.2643 0.4929 0.7636; 0.2630 0.4905 0.2458; 0.2411 0.2551 0.5015", "O": "0.8396 0.8630 0.8658; 0.8831 0.8584 0.6201; 0.8711 0.8546 0.3683; 0.9086 0.8535 0.1076; 0.9252 0.5989 0.8383; 0.8236 0.5932 0.5790; 0.9423 0.5926 0.3239; 0.8331 0.5931 0.0804; 0.8669 0.3561 0.8774; 0.8863 0.3563 0.6273; 0.8706 0.3556 0.3775; 0.9049 0.3565 0.1253; 0.9258 0.0882 0.8210; 0.8201 0.0923 0.5676; 0.9392 0.0916 0.3246; 0.8526 0.0935 0.0705; 0.5937 0.8829 0.8733; 0.6316 0.8869 0.6242; 0.6207 0.8960 0.3752; 0.6557 0.8866 0.1209; 0.6757 0.6521 0.8220; 0.5702 0.6554 0.5762; 0.6863 0.6543 0.3286; 0.5695 0.6452 0.0765; 0.6114 0.3975 0.8893; 0.6339 0.3924 0.6310; 0.6133 0.3916 0.3781; 0.6582 0.3820 0.1335; 0.6768 0.1586 0.8336; 0.5764 0.1516 0.5888; 0.6878 0.1590 0.3200; 0.5789 0.1531 0.0782; 0.3328 0.8619 0.9010; 0.3823 0.8612 0.6402; 0.3695 0.8589 0.3861; 0.4131 0.8795 0.1431; 0.4252 0.5868 0.8577; 0.3283 0.6019 0.5966; 0.4264 0.5983 0.3265; 0.3557 0.3418 0.8784; 0.3878 0.3596 0.6252; 0.3615 0.3594 0.3679; 0.4098 0.4202 0.1190; 0.4261 0.0898 0.8256; 0.3186 0.0946 0.5863; 0.4359 0.1038 0.3383; 0.3232 0.1214 0.0854; 0.0813 0.8902 0.8945; 0.1329 0.8947 0.6354; 0.1203 0.8925 0.3794; 0.1679 0.8701 0.1317; 0.1758 0.6658 0.8319; 0.0716 0.6575 0.5814; 0.1884 0.6524 0.3389; 0.1246 0.6274 0.0857; 0.1119 0.4011 0.8673; 0.1403 0.3924 0.6221; 0.1182 0.3959 0.3694; 0.1555 0.3421 0.1134; 0.1701 0.1548 0.8601; 0.0729 0.1561 0.5819; 0.1801 0.1530 0.3284"}}, "notes_on_the_results": {"doubts": ["In r²SCAN+rVV10, r²SCAN and HSE06 the polar cell lies 25 to 28% of the way from the pure phase to the tetragonal phase, so its piezoelectric constants can be far from an undistorted one's.", "The polar phase's softest strain has a modulus of 34 GPa in r²SCAN+rVV10, 22 GPa in r²SCAN, 29 GPa in PBEsol, 42 GPa in LDA and 3 GPa in HSE06, so the constants d that involve it are uncertain.", "In r²SCAN and HSE06 the tetragonal cell has distorted with the cell's own period, and only 57 to 62% of the Hf and Zr that could have eight bonds keep them. That can halve its permittivity. The other methods are in a less distorted form.", "In r²SCAN+rVV10 the tetragonal cell would deform if it were wholly free, so its permittivity is only that of a held cell. The other methods weren't tested for that.", "The methods disagree widely on the tetragonal phase's mean static permittivity: from 28.6 to 57.5.", "The tetragonal phase's atoms moved further after its cell was relaxed, which leaves a stress of 0.8 GPa in PBEsol.", "In r²SCAN+rVV10, r²SCAN and HSE06 the monoclinic cell lies 26 to 28% of the way from the pure phase to the tetragonal phase, so its permittivity can be far from an undistorted one's."]}, "run_times": ["one phase's search with PET-MAD, and its r²SCAN+rVV10 relaxations in our DFT code, 6 runs (94 atoms): 545 to 3,874 s each on 8 vCPUs (AMD EPYC, Intel Xeon).", "r²SCAN+rVV10 relaxations and responses to fields and strains, for 3 phases, in our DFT code (94 atoms): 2,476 s on 16 vCPUs (AMD EPYC).", "the phases relaxed again in r²SCAN, in our DFT code, with steps from PET-MAD (94 atoms): 161 s on 8 vCPUs (Intel Xeon).", "r²SCAN relaxations and responses to fields and strains, for 3 phases, in our DFT code (94 atoms): 2,612 s on 16 vCPUs (Intel Xeon).", "the phases relaxed again in PBEsol, in our DFT code, with steps from PET-MAD (94 atoms): 141 s on 8 vCPUs (Intel Xeon).", "PBEsol relaxations and responses to fields and strains, for 3 phases, in our DFT code (94 atoms): 1,264 s on 16 vCPUs (Intel Xeon).", "the phases relaxed again in LDA, in our DFT code, with steps from PET-MAD (94 atoms): 164 s on 8 vCPUs (Intel Xeon).", "LDA relaxations and responses to fields and strains, for 3 phases, in our DFT code (94 atoms): 659 s on 16 vCPUs (AMD EPYC).", "HSE06 relaxations and responses to fields and strains, for 3 phases, in our DFT code (94 atoms): 330 s on one H100."]}